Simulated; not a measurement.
{"formula": "Ga4TiO8", "space_group": "C2/m", "property": "point defect", "of": {"defect": "Cl on O's site", "site": ["O", "4i", 0.4428, 0, 0.0794]}, "method": {"name": "r²SCAN supercell at one k-point, searched from several starting structures in PBEsol, relaxed in VASP, given its energies by single points in our DFT code, corrected for its size, and set against HSE06's band edges", "program": "VASP 6.6.1 for the supercells' structures, with our DFT code for their energies, our DFT code for the band edges and the permittivity, and pydefect 0.10.1 for the correction", "known_error": "Twenty donors' levels were 0.15 eV from measured ones on average, but the seven deeper than 0.1 eV were 0.4 off and the worst 1.4; formation energies were 0.5 eV off for Schottky and Frenkel pairs, nearly all in halides, and a like calculation of neutral oxygen vacancies was 0.8 eV off. All those tests but the oxygen vacancies' had VASP's energies for the supercells, and not our DFT code's. The cells weren't relaxed again in our DFT code, which would usually change the energies only slightly. A capture's relaxation and emission peak are more sensitive to that."}, "notes": ["Only the nearest neighbours are listed, so longer bonds may be left out. In such a compound of Ti, HSE06's gap may be too wide as well as too narrow, and the levels' depths err with it. The edges' error also passes into the formation energies of charged states, and of those with a shallow or localised carrier.", "The remaining notes are on the crystal's structure and ground state.", "The gap in r²SCAN is typically 20 to 30% too narrow, by our tests."], "caution": "Some of these results are doubtful; see the notes after them.", "values": {"host_band_gap_eV": 4.26, "stable_charges": [1, 0], "further_charges_may_be_stable": true, "transition_levels": [{"charges": "+1/0", "above_valence_band_eV": 3.47, "below_conduction_band_eV": 0.8, "kind": "electron localised at the defect"}], "formation_energy_with_fermi_level_at_valence_band_top_eV": {"+1": -2.52, "0": 0.94}, "formation_energy_with_fermi_level_in_mid_gap_eV": -0.39, "growth_for_these_energies": {"favours_the_defect": "most", "chemical_potentials_from_elements_at_0_K_eV": {"Cl": -1.74, "O": -3.36}, "in_equilibrium_with": ["solid Ga₂O₃ from the Materials Project", "solid GaO from our own calculations", "solid GaOCl from the Materials Project"]}, "unpaired_electrons": {"+1": 0, "0": 1}, "capture_of_a_carrier": {"charge_before": 0, "captures": "hole", "zero_phonon_line_eV": 3.47, "relaxation_energy_eV": 0.84, "mean_phonon_energy_meV": 74, "huang_rhys_factor": 11.4, "classical_barrier_to_nonradiative_capture_eV": 2.05, "emission_peak_if_radiative_eV": 2.63, "emission_width_at_300_K_eV": 0.62}}, "structure": {"cell": {"a": 12.234, "b": 3.023, "c": 9.495, "beta": 124.29}, "sites": [["Ga", "4i", 0.2402, 0, 0.6362], ["Ga", "4i", 0.4642, 0, 0.2877], ["Ti", "2a", 0, 0, 0], ["O", "4i", 0.1076, 0, 0.6891], ["O", "4i", 0.1657, 0, 0.2202], ["O", "4i", 0.3547, 0, 0.5406], ["O", "4i", 0.4428, 0, 0.0794]], "relaxed_in": "r²SCAN", "starting_structure": "a calculated one from the Materials Project"}, "ground_state": {"method": "r²SCAN", "program": "our DFT code", "energy_above_hull_meV_per_atom": 5, "magnetic_order": "none"}, "notes_on_the_results": {"notes": ["Charges from +1 to −1 were calculated, in a supercell of 65 atoms whose images lie 9.5 Å apart. There, at one mean-value k-point, away from Γ, VASP relaxed twelve defect structures with PBEsol, and then, with r²SCAN, the best at each charge that the defect held. A relaxation stops, often at its first step in the second functional, once it is predicted to gain under 4 meV more in the first or 8 meV in the second, and that gain is counted. One that runs out of steps may have up to 50 meV left. The size correction (after Kumagai and Oba) uses a static permittivity of 10 to 79 by axis. Of three sites it is on the one that is lowest at a charge of +1, by 0.58 and 0.90 eV in PBEsol. Its other charges were started only there, and on another site its levels may differ. Of the four sites that O has, only three were calculated.", "Aligned by the mean electrostatic potential, HSE06's valence-band top lies 0.79 eV below r²SCAN's, and its conduction-band bottom 0.51 eV above r²SCAN's, whose gap is 2.97 eV with the supercell's settings. Unless it is said below, a deep level stays put while those edges move, so its depth changes by that edge's shift.", "The formation energies and levels are from single points in our DFT code with r²SCAN, at the same k-point, on the structures that VASP relaxed: the perfect cell's and the defect's at a charge of +1, and also as the trapped electron distorts it. The elements' energies are our DFT code's too, as the chemical potentials are. The structures, the spins, the orbitals that decide which states count and the relaxation that follows a capture are VASP's. So are r²SCAN's own gap and band edges above, and the energy by which the perfect crystal traps a carrier, which therefore compares only roughly with the energies here.", "At the level (+1/0) the electron is localised on a pair of Ti that were 2.95 Å apart. Its energy is taken from the orbital that it fills, in the distorted cell with that orbital empty, since r²SCAN would spread it out, and moves with the conduction-band bottom from r²SCAN to HSE06. It isn't known whether the defect can turn negative, since no starting structure put a second electron into the first one's distortion.", "At a charge of +1, it has 1 Ga at 2.22 Å and 2 Ti at 2.59 Å, where O had 1 Ga at 1.84 Å and 2 Ti at 1.98 Å, and lies 0.7 Å off the site. At a charge of 0 the defect has the localised electron. It is shared by two Ti, which close from 2.95 to 2.80 Å and hold 42% of its orbital each.", "These energies put the crystal 5 meV per atom above its competing phases of other formulas, which is within the functional's error, so it is taken as level with them, which narrows the chemical potentials' range or fixes them.", "At a charge of 0 the defect can capture a hole from the valence-band top, which frees 3.47 eV. The atoms then move, by 1.4 amu^½ Å in mass-weighted distance, and give 0.84 eV to phonons, so the emission peaks at 2.63 eV. Of that relaxation, 0.40 eV is the correction for the cell's size, mostly for the ions' polarisation beyond it. The motion and its forces are only those within the cell. By the forces that set off that motion, the phonons' mean energy is 74 meV, and so the Huang–Rhys factor is 11. That makes the band 0.59 eV wide at half its height in the cold, and 0.62 eV at 300 K. The two states' parabolas cross 2.0 eV up, which is the classical barrier to capture without light. Any error in HSE06's gap passes into these energies. Stiff modes rule the phonons' mean energy, so the Huang–Rhys factor is a lower bound. The hole is taken from its band's edge, though by this method it first traps itself in this crystal, by 0.85 eV, which would lower the zero-phonon line by as much. In our tests in GaN, this method's emission peaks were 0.15 to 0.9 eV too low.", "At a charge of −1 the extra electrons spread widely from each of the search's usual starting structures that settled in PBEsol, whose conduction band lies too low. So four distorted starting structures were relaxed again at a k-point where that band lies 0.05 eV higher. None gave a settled structure with those electrons localised in the gap. A DX centre isn't ruled out.", "By this method an electron also traps itself in the perfect crystal, by 0.54 eV, so no more than the rest of its depth binds it to the defect.", "Cl₂ and O₂ are taken as no richer than at 1000 K and 1 bar, and all else is at 0 K. With the Fermi level less than 2.52 eV above the valence-band top its energy is below zero, so it would form until it had pushed the Fermi level back. The supercell's shape and volume were held, and the strain around this Cl reaches its images, so the formation energies may be too high or too low."]}, "run_times": {"this_property": ["Our DFT code, r²SCAN single point (13 atoms, 81 k-points): 9 s on 4 vCPUs (AMD EPYC).", "Our DFT code, HSE06 single point with band energies (13 atoms, 81 k-points, bands at 1 k-point): 51 s on 16 vCPUs (AMD EPYC).", "Our DFT code, r²SCAN single point with band energies (13 atoms, 135 k-points, bands at 4 k-points): 10 s on 4 vCPUs (AMD EPYC).", "Our DFT code, r²SCAN DFPT Γ-point phonons, permittivity and Born charges with their ground state (13 atoms, 81 k-points, further k-points of its own for the field's response): 31 s on 16 vCPUs (AMD EPYC).", "Our DFT code, r²SCAN DFPT Γ-point phonons with their ground state (13 atoms, 240 k-points): 30 s on 16 vCPUs (AMD EPYC).", "pydefect, finite-size charge corrections, 15 runs: 2 to 3 s each on 4 vCPUs (AMD EPYC), summing to 40 s.", "Our DFT code, r²SCAN single point, 3 runs (65 atoms, 1 k-point): from 21 s to 23 s (both of those: charged cell) on 4 vCPUs (Intel Xeon), summing to 67 s.", "Our DFT code, r²SCAN single point with band energies (13 atoms, 135 k-points, bands at 15 k-points): 33 s on 4 vCPUs (Intel Xeon).", "Its runs, timed or not, include those on the perfect crystal, and any on an element, but not those behind its hull of competing phases."]}}